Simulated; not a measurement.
{"series": "added N, on bare Mo(211)", "what_changes": "the coverage", "about": "These values are gathered from the members' own records, and the series may have further members that aren't given here. A pair of members is compared in the methods that have both. The methods disagree on it if two put it in opposite orders, each by more than any stated margin, and it's otherwise too close to tell if one is within that margin. Signs are counted likewise. A percentage is null where the mean size is within the margin. Agreement between methods doesn't show that they're right.", "quantities": [{"quantity": "the mean energy of 1/2 N₂(g) → N(surface), in eV", "methods_and_checks": ["r²SCAN+rVV10, on the lowest structures that a search on learned potentials and DFT's relaxations found. A mean or a change counts from the starting surface. RPBE and rev-vdW-DF2 are single points on the r²SCAN+rVV10 structures and lattice, and of those only rev-vdW-DF2 has dispersion. The cell keeps the untreated lattice, so a modified layer can be strained. Energies have no zero-point, thermal or spin–orbit terms, and none is a barrier. Against measurements, r²SCAN+rVV10 overbound atoms on metals by a mean 12% of their bonds (28% for halogens), where RPBE erred by 5%, and its shifts of levels were off by 38%. Both missed our marks."], "members": [{"member": "1.0 per nm², or 1/8 for each (1×1) cell of the unreconstructed face", "note": "The added atoms lie on the surface, and break none of its back bonds. Its own record lists a doubt.", "r²SCAN+rVV10": -1.54, "RPBE": -1.02, "rev-vdW-DF2": -1.46}, {"member": "2.1 per nm², or 1/4 for each (1×1) cell of the unreconstructed face", "note": "The added atoms lie on the surface, and break none of its back bonds. Its own record lists a doubt.", "r²SCAN+rVV10": -1.65, "RPBE": -1.1, "rev-vdW-DF2": -1.57}, {"member": "4.1 per nm², or 1/2 for each (1×1) cell of the unreconstructed face", "note": "Back bonds broken in the cell: 4. Added atoms that lie beneath a neighbour: 0. Atoms other than H, N, O, S and halogens that lie over 1.2 Å from the starting places that they best match: 1 Mo (up to 4.4 Å). New bonds among the surface's own atoms: 2 Mo–Mo. A structure with no broken back bond, and no added atom beneath a neighbour, is within 0.01 eV for each added atom, which is too near to rank. Its own record lists a doubt.", "r²SCAN+rVV10": -1.68, "RPBE": -1.18, "rev-vdW-DF2": -1.58}, {"member": "6.2 per nm², or 3/4 for each (1×1) cell of the unreconstructed face", "note": "The added atoms lie on the surface, and break none of its back bonds. Its own record lists a doubt.", "r²SCAN+rVV10": -1.7, "RPBE": -1.13, "rev-vdW-DF2": -1.59}, {"member": "8.3 per nm², or 1 for each (1×1) cell of the unreconstructed face", "note": "Back bonds broken in the cell: 3. Added atoms that lie beneath a neighbour: 1. Atoms other than H, N, O, S and halogens that lie over 1.2 Å from the starting places that they best match: 1 Mo (up to 3.9 Å). New bonds among the surface's own atoms: 3 Mo–Mo. Its own record lists a doubt.", "r²SCAN+rVV10": -1.7, "RPBE": -1.15, "rev-vdW-DF2": -1.59}, {"member": "12.4 per nm², or 3/2 for each (1×1) cell of the unreconstructed face", "note": "Back bonds broken in the cell: 3. Added atoms that lie beneath a neighbour: 3. Atoms other than H, N, O, S and halogens that lie over 1.2 Å from the starting places that they best match: 1 Mo (up to 2.0 Å). New bonds among the surface's own atoms: 1 Mo–Mo. Its own record lists a doubt.", "r²SCAN+rVV10": -1.59, "RPBE": -1.02, "rev-vdW-DF2": -1.5}, {"member": "16.5 per nm², or 2 for each (1×1) cell of the unreconstructed face", "note": "Back bonds broken in the cell: 9. Added atoms that lie beneath a neighbour: 6. Atoms other than H, N, O, S and halogens that lie over 1.2 Å from the starting places that they best match: 4 Mo (up to 1.9 Å). New bonds among the surface's own atoms: 1 Mo–Mo. Its own record lists a doubt.", "r²SCAN+rVV10": -1.35, "RPBE": -0.78, "rev-vdW-DF2": -1.29}], "agreement": {"margin": 0.03, "all methods": {"on_each_member's_sign": {"agree": 7, "disagree": 0}, "on_each_pair's_order": {"agree": 14, "disagree": 0, "too_close_to_tell": 7}}, "RPBE against r²SCAN+rVV10": {"on_each_member's_sign": {"agree": 7, "disagree": 0}, "on_each_pair's_order": {"agree": 15, "disagree": 0, "too_close_to_tell": 6}, "mean_difference": 0.547, "mean_absolute_difference_as_percent_of_the_mean_size": 34.2, "mean_absolute_difference_in_changes_between_members_as_percent_of_their_mean_size": 22.6}, "rev-vdW-DF2 against r²SCAN+rVV10": {"on_each_member's_sign": {"agree": 7, "disagree": 0}, "on_each_pair's_order": {"agree": 15, "disagree": 0, "too_close_to_tell": 6}, "mean_difference": 0.09, "mean_absolute_difference_as_percent_of_the_mean_size": 5.6, "mean_absolute_difference_in_changes_between_members_as_percent_of_their_mean_size": 15.8}}}, {"quantity": "the change of the work function, in eV", "methods_and_checks": [{"for": ["1.0 per nm², or 1/8 for each (1×1) cell of the unreconstructed face", "2.1 per nm², or 1/4 for each (1×1) cell of the unreconstructed face", "6.2 per nm², or 3/4 for each (1×1) cell of the unreconstructed face"], "about": "r²SCAN+rVV10, on the lowest structures that a search on learned potentials and DFT's relaxations found. A mean or a change counts from the starting surface. RPBE and rev-vdW-DF2 are single points on the r²SCAN+rVV10 structures and lattice, and of those only rev-vdW-DF2 has dispersion. The cell keeps the untreated lattice, so a modified layer can be strained. Energies have no zero-point, thermal or spin–orbit terms, and none is a barrier. Against measurements, r²SCAN+rVV10 overbound atoms on metals by a mean 12% of their bonds (28% for halogens), where RPBE erred by 5%, and its shifts of levels were off by 38%. Both missed our marks."}, {"for": ["4.1 per nm², or 1/2 for each (1×1) cell of the unreconstructed face", "8.3 per nm², or 1 for each (1×1) cell of the unreconstructed face", "12.4 per nm², or 3/2 for each (1×1) cell of the unreconstructed face", "16.5 per nm², or 2 for each (1×1) cell of the unreconstructed face"], "about": "r²SCAN+rVV10, on the lowest structures that a search on learned potentials and DFT's relaxations found. A mean or a change counts from the starting surface. RPBE and rev-vdW-DF2 are single points on the r²SCAN+rVV10 structures and lattice, and of those only rev-vdW-DF2 has dispersion. The cell keeps the untreated lattice, so a modified layer can be strained. Energies have no zero-point, thermal or spin–orbit terms, and none is a barrier. Against measurements, r²SCAN+rVV10 overbound atoms on metals by a mean 12% of their bonds (28% for halogens), where RPBE erred by 5%, and its shifts of levels were off by 38%. Both missed our marks. A rebuilt layer's shift of levels depends on the structure that its search ended in, which all the methods share. In 76 such layers a second search moved it by a mean 22% (0.24 eV) in r²SCAN+rVV10, and by up to 2 eV, with a change of sign. It moved 78 plain overlayers' shifts by a mean 4%, and seven of those by 0.05 to 0.5 eV."}], "members": [{"member": "1.0 per nm², or 1/8 for each (1×1) cell of the unreconstructed face", "note": "Its own record lists a doubt.", "r²SCAN+rVV10": 0.08, "RPBE": 0.09, "rev-vdW-DF2": 0.09}, {"member": "2.1 per nm², or 1/4 for each (1×1) cell of the unreconstructed face", "note": "Its own record lists a doubt.", "r²SCAN+rVV10": 0.07, "RPBE": 0.08, "rev-vdW-DF2": 0.1}, {"member": "4.1 per nm², or 1/2 for each (1×1) cell of the unreconstructed face", "note": "Its own record lists a doubt.", "r²SCAN+rVV10": 0.17, "RPBE": 0.22, "rev-vdW-DF2": 0.24}, {"member": "6.2 per nm², or 3/4 for each (1×1) cell of the unreconstructed face", "note": "Its own record lists a doubt.", "r²SCAN+rVV10": 0.37, "RPBE": 0.4, "rev-vdW-DF2": 0.43}, {"member": "8.3 per nm², or 1 for each (1×1) cell of the unreconstructed face", "note": "Its own record lists a doubt.", "r²SCAN+rVV10": 0.35, "RPBE": 0.4, "rev-vdW-DF2": 0.42}, {"member": "12.4 per nm², or 3/2 for each (1×1) cell of the unreconstructed face", "note": "Its own record lists a doubt.", "r²SCAN+rVV10": 0.73, "RPBE": 0.77, "rev-vdW-DF2": 0.78}, {"member": "16.5 per nm², or 2 for each (1×1) cell of the unreconstructed face", "note": "Its own record lists a doubt.", "r²SCAN+rVV10": 0.51, "RPBE": 0.55, "rev-vdW-DF2": 0.58}], "agreement": {"margin": 0.03, "all methods": {"on_each_member's_sign": {"agree": 7, "disagree": 0}, "on_each_pair's_order": {"agree": 19, "disagree": 0, "too_close_to_tell": 2}}, "RPBE against r²SCAN+rVV10": {"on_each_member's_sign": {"agree": 7, "disagree": 0}, "on_each_pair's_order": {"agree": 19, "disagree": 0, "too_close_to_tell": 2}, "mean_difference": 0.0329, "mean_absolute_difference_as_percent_of_the_mean_size": 10.1, "mean_absolute_difference_in_changes_between_members_as_percent_of_their_mean_size": 6.9}, "rev-vdW-DF2 against r²SCAN+rVV10": {"on_each_member's_sign": {"agree": 7, "disagree": 0}, "on_each_pair's_order": {"agree": 19, "disagree": 0, "too_close_to_tell": 2}, "mean_difference": 0.0514, "mean_absolute_difference_as_percent_of_the_mean_size": 15.8, "mean_absolute_difference_in_changes_between_members_as_percent_of_their_mean_size": 9.2}}}, {"quantity": "the energy to take off Mo(g), in eV", "methods_and_checks": ["r²SCAN+rVV10. Each value is one local removal from the lowest structure that a search found, with ligands from within 5 Å. What stays behind was only relaxed, so a value is an upper bound, and can jump by several eV between members with the atom that was within reach and how well its hole heals. All the methods share those structures, so their agreement doesn't make such a jump a trend in etching. None has been checked against a measurement. RPBE and rev-vdW-DF2 are single points on the r²SCAN+rVV10 structures and lattice, and of those only rev-vdW-DF2 has dispersion. The cell keeps the untreated lattice, so a modified layer can be strained. Energies have no zero-point, thermal or spin–orbit terms, and none is a barrier."], "members": [{"member": "1.0 per nm², or 1/8 for each (1×1) cell of the unreconstructed face", "note": "Bonds cut: 5 Mo–Mo and 1 Mo–N. Its own record lists a doubt.", "r²SCAN+rVV10": 7.29, "RPBE": 6.65, "rev-vdW-DF2": 7.93}, {"member": "2.1 per nm², or 1/4 for each (1×1) cell of the unreconstructed face", "note": "Bonds cut: 6 Mo–Mo and 1 Mo–N. Its own record lists a doubt.", "r²SCAN+rVV10": 6.88, "RPBE": 6.36, "rev-vdW-DF2": 7.63}, {"member": "4.1 per nm², or 1/2 for each (1×1) cell of the unreconstructed face", "note": "Bonds cut: 4 Mo–Mo and 2 Mo–N. Its own record lists a doubt.", "r²SCAN+rVV10": 6.69, "RPBE": 6.37, "rev-vdW-DF2": 7.42}, {"member": "6.2 per nm², or 3/4 for each (1×1) cell of the unreconstructed face", "note": "Bonds cut: 6 Mo–Mo and 2 Mo–N. Its own record lists a doubt.", "r²SCAN+rVV10": 6.5, "RPBE": 6.05, "rev-vdW-DF2": 7.23}, {"member": "8.3 per nm², or 1 for each (1×1) cell of the unreconstructed face", "note": "Bonds cut: 6 Mo–Mo and 2 Mo–N. Its own record lists a doubt.", "r²SCAN+rVV10": 6.63, "RPBE": 6.11, "rev-vdW-DF2": 7.3}, {"member": "12.4 per nm², or 3/2 for each (1×1) cell of the unreconstructed face", "note": "Bonds cut: 6 Mo–Mo and 4 Mo–N. Its own record lists a doubt.", "r²SCAN+rVV10": 7.26, "RPBE": 6.59, "rev-vdW-DF2": 8.07}, {"member": "16.5 per nm², or 2 for each (1×1) cell of the unreconstructed face", "note": "Bonds cut: 2 Mo–Mo and 3 Mo–N. Its own record lists a doubt.", "r²SCAN+rVV10": 6.62, "RPBE": 6.17, "rev-vdW-DF2": 7.54}], "agreement": {"margin": 0.03, "all methods": {"on_each_member's_sign": {"agree": 7, "disagree": 0}, "on_each_pair's_order": {"agree": 17, "disagree": 2, "too_close_to_tell": 2}}, "RPBE against r²SCAN+rVV10": {"on_each_member's_sign": {"agree": 7, "disagree": 0}, "on_each_pair's_order": {"agree": 18, "disagree": 0, "too_close_to_tell": 3}, "mean_difference": -0.51, "mean_absolute_difference_as_percent_of_the_mean_size": 7.5, "mean_absolute_difference_in_changes_between_members_as_percent_of_their_mean_size": 38.5}, "rev-vdW-DF2 against r²SCAN+rVV10": {"on_each_member's_sign": {"agree": 7, "disagree": 0}, "on_each_pair's_order": {"agree": 18, "disagree": 1, "too_close_to_tell": 2}, "mean_difference": 0.75, "mean_absolute_difference_as_percent_of_the_mean_size": 11.0, "mean_absolute_difference_in_changes_between_members_as_percent_of_their_mean_size": 29.2}}}]}